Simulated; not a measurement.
{"material": "amorphous B₀.₉Ti₀.₁O₁.₅₅ on InGaAs₂", "family": "amorphous insulators on silicon, germanium and other cubic channels", "design": {"channel": "InGaAs2", "host": "B", "guest": "Ti", "share": 0.1, "nitrogen": 0}, "what": "one periodic stack of amorphous B₀.₉Ti₀.₁O₁.₅₅ and InGaAs₂(001), with two interfaces", "formula": "Ga24In24Ti7As40B62O119", "method": "A stack is periodic, with two abrupt interfaces on InGaAs₂(001), and has no native oxide, interlayer, hydrogen or fixed charge. Both of the channel's faces end in Ga and In. The insulator has just enough extra anions to take the electrons of the faces' cut bonds. The channel is an unstrained, ordered cell of eight atoms, and not a random alloy. The insulator was melted and quenched between the faces by the learned potential PET-MAD, with every mass set to 25 u, under restraints that keep the channel whole, its back bonds free of anions, the anions apart and the film unpolarised. Then r²SCAN relaxed it for up to about eight steps at one k-point, with the channel's inner planes held, and lined up the two sides by the potentials at their atoms. The insulator's edges are medians over 6 cells of the glass alone, which PET-MAD quenched and r²SCAN relaxed. They are from PBE0 with 1/ε∞ of exact exchange, in one snapshot of PET-MAD's zero-point and 300 K vibrations. The channel's edges are HSE06's at r²SCAN's lattice, with the valence edge raised as spin–orbit coupling raises r²SCAN's. The code is our DFT code, but for the channel's lattice and spin–orbit shift and the glass's ε∞, which are VASP's.", "check_against_measurements": {"summary": "This method failed its check, against internal photoemission from one group on 12 channels and photoemission from seven groups on silicon. Between channels, a change in the insulator's conduction edge over the channel's valence edge was 0.68 eV off (root mean square), where 0.5 was allowed and predicting no change gives 0.70. A change of insulator was 0.69 eV off for electrons, against 0.64, and 0.87 for holes, against 0.92. Without silica, both were about twice as far off as predicting no change. Against internal photoemission, the conduction edges of insulators other than silica lay 0.5 eV too low on silicon, on average, and 0.5 eV too high on germanium. Barriers for holes were 0.7 eV too high on average, and Al₂O₃'s and HfO₂'s on silicon 0.9 to 2.3 eV too high. Nine of the alloy channels weren't compared, SiGe among them. The channel's gap, which the barrier for electrons subtracts, is unchecked, as are the density, the permittivity and the bonds.", "properties": {}}, "caveats": ["The potential feels no long-range field, and it sets where the ions near the interface end up, and so the interface's dipole. Melting eight pairs again in r²SCAN moved their mean barriers by up to 0.7 eV, and the standard errors leave that out.", "A stack has a gap if r²SCAN gives it over 0.3 eV at its one k-point. The others are averaged in, and the mean is unsound if they are the majority.", "By our own rule, a cell is partly crystallised if its cations' strongest Bragg peak is over half a perfect crystal's. Glassy ones have 0.15 to 0.4 of it, and some lie between.", "The hybrid's gaps of these glasses can miss those of real films by about 2 eV either way. Silica's is 9.9 eV against a measured 8.9 (Afanas'ev and Stesmans, 2000)."], "this_stack": {"electron_barrier_ev": 4.393, "hole_barrier_ev": 3.76, "r2scan_gap_at_one_k_point_ev": 1.541}, "mean_of_all_stacks": {"electron_barrier_ev": 3.968, "hole_barrier_ev": 4.183, "percent_with_a_gap": 100.0}, "partly_crystallised": false, "strongest_bragg_peak_of_the_cations": 0.116, "mean_atom_of_the_channel_faces": {"bonds_to_insulator_anions": 2.438, "bonds_to_insulator_cations": 0.0, "bonds_along_the_face": 0.0, "share_with_under_four_bonds": 0.0}, "largest_force_left_ev_angstrom": 0.25, "quench_ps": 14.4, "structure_from_learned_potential": {"lattice_angstrom": [[11.782, 0.0, 0.0], [0.0, 11.782, 0.0], [0.0, 0.0, 35.452]], "sites_fractional": [["Ga", 0.9717, 0.0271, 0.4197], ["In", 0.2413, 0.216, 0.4187], ["Ga", 0.9787, 0.4733, 0.405], ["In", 0.2723, 0.7833, 0.4225], ["Ga", 0.5107, 0.0004, 0.4056], ["In", 0.7444, 0.2328, 0.414], ["Ga", 0.4949, 0.5023, 0.4155], ["In", 0.7551, 0.7415, 0.4189], ["As", 0.1204, 0.3576, 0.3742], ["As", 0.3818, 0.1225, 0.3712], ["As", 0.1117, 0.8812, 0.3796], ["As", 0.3812, 0.6358, 0.3772], ["As", 0.609, 0.3705, 0.3756], ["As", 0.8799, 0.1268, 0.3684], ["As", 0.6245, 0.8639, 0.3718], ["As", 0.8788, 0.6234, 0.371], ["Ga", 0.0021, 0.2502, 0.3302], ["In", 0.2422, 0.9908, 0.3327], ["Ga", 0.0066, 0.7529, 0.3342], ["In", 0.2504, 0.5019, 0.3346], ["Ga", 0.4991, 0.2521, 0.332], ["In", 0.7472, 0.9951, 0.3301], ["Ga", 0.4978, 0.748, 0.3322], ["In", 0.7425, 0.4936, 0.3323], ["As", 0.1151, 0.125, 0.2908], ["As", 0.385, 0.375, 0.2908], ["As", 0.1151, 0.625, 0.2908], ["As", 0.385, 0.875, 0.2908], ["As", 0.6151, 0.125, 0.2908], ["As", 0.885, 0.375, 0.2908], ["As", 0.6151, 0.625, 0.2908], ["As", 0.885, 0.875, 0.2908], ["Ga", 0.0, 0.0, 0.2492], ["In", 0.25, 0.25, 0.2492], ["Ga", 0.0, 0.5, 0.2492], ["In", 0.25, 0.75, 0.2492], ["Ga", 0.5, 0.0, 0.2492], ["In", 0.75, 0.25, 0.2492], ["Ga", 0.5, 0.5, 0.2492], ["In", 0.75, 0.75, 0.2492], ["As", 0.1151, 0.375, 0.2077], ["As", 0.385, 0.125, 0.2077], ["As", 0.1151, 0.875, 0.2077], ["As", 0.385, 0.625, 0.2077], ["As", 0.6151, 0.375, 0.2077], ["As", 0.885, 0.125, 0.2077], ["As", 0.6151, 0.875, 0.2077], ["As", 0.885, 0.625, 0.2077], ["Ga", 0.0, 0.25, 0.1662], ["In", 0.25, 0.0, 0.1662], ["Ga", 0.0, 0.75, 0.1662], ["In", 0.25, 0.5, 0.1662], ["Ga", 0.5, 0.25, 0.1662], ["In", 0.75, 0.0, 0.1662], ["Ga", 0.5, 0.75, 0.1662], ["In", 0.75, 0.5, 0.1662], ["As", 0.1151, 0.125, 0.1246], ["As", 0.385, 0.375, 0.1246], ["As", 0.1151, 0.625, 0.1246], ["As", 0.385, 0.875, 0.1246], ["As", 0.6151, 0.125, 0.1246], ["As", 0.885, 0.375, 0.1246], ["As", 0.6151, 0.625, 0.1246], ["As", 0.885, 0.875, 0.1246], ["Ga", 0.9972, 0.0002, 0.0834], ["In", 0.2479, 0.2551, 0.0828], ["Ga", 0.0002, 0.4983, 0.0835], ["In", 0.2513, 0.7484, 0.0838], ["Ga", 0.5002, 0.0012, 0.085], ["In", 0.7613, 0.2413, 0.0833], ["Ga", 0.4945, 0.5037, 0.0845], ["In", 0.7478, 0.7535, 0.0842], ["As", 0.1201, 0.3849, 0.0394], ["As", 0.3869, 0.1249, 0.045], ["As", 0.1086, 0.866, 0.0432], ["As", 0.3818, 0.6284, 0.0392], ["As", 0.6172, 0.3771, 0.0494], ["As", 0.9073, 0.1327, 0.0396], ["As", 0.6181, 0.883, 0.0426], ["As", 0.8825, 0.626, 0.0447], ["Ga", 0.0366, 0.2612, 0.9902], ["In", 0.2408, 0.0017, 0.0089], ["Ga", 0.9894, 0.7462, 0.0015], ["In", 0.2247, 0.534, 0.9968], ["Ga", 0.5181, 0.2454, 0.0096], ["In", 0.7491, 0.0234, 0.0063], ["Ga", 0.497, 0.764, 0.0031], ["In", 0.7325, 0.5125, 0.0086], ["Ti", 0.8771, 0.5594, 0.7166], ["O", 0.0488, 0.538, 0.4456], ["O", 0.4896, 0.4285, 0.7661], ["O", 0.4788, 0.6053, 0.8792], ["B", 0.5862, 0.6705, 0.467], ["B", 0.2894, 0.3742, 0.6527], ["B", 0.5526, 0.5159, 0.8798], ["O", 0.6628, 0.1473, 0.4984], ["O", 0.6675, 0.4864, 0.5849], ["B", 0.3012, 0.7645, 0.561], ["O", 0.2247, 0.318, 0.6788], ["Ti", 0.2856, 0.1653, 0.5309], ["O", 0.3904, 0.4103, 0.4378], ["O", 0.0536, 0.1588, 0.6625], ["B", 0.4211, 0.3377, 0.757], ["B", 0.7943, 0.7989, 0.7367], ["O", 0.4633, 0.3278, 0.9701], ["O", 0.4046, 0.7758, 0.8555], ["O", 0.0447, 0.8846, 0.9285], ["O", 0.4258, 0.2379, 0.7776], ["B", 0.1972, 0.9388, 0.8422], ["O", 0.8294, 0.3737, 0.8077], ["B", 0.7568, 0.3011, 0.7908], ["O", 0.6046, 0.5845, 0.4408], ["B", 0.9587, 0.8604, 0.5303], ["O", 0.2996, 0.0156, 0.9516], ["O", 0.7794, 0.5593, 0.6349], ["B", 0.0067, 0.5782, 0.9458], ["B", 0.6135, 0.5848, 0.816], ["B", 0.2758, 0.3538, 0.8351], ["O", 0.8963, 0.7142, 0.4638], ["O", 0.1145, 0.0853, 0.4398], ["O", 0.6354, 0.1602, 0.9893], ["B", 0.2556, 0.9584, 0.6648], ["O", 0.0353, 0.1291, 0.5009], ["B", 0.9273, 0.8269, 0.4634], ["O", 0.8384, 0.5601, 0.8284], ["B", 0.12, 0.0112, 0.7204], ["O", 0.8173, 0.5022, 0.8922], ["O", 0.5295, 0.0061, 0.4881], ["O", 0.6561, 0.8983, 0.9038], ["B", 0.1811, 0.2727, 0.7797], ["O", 0.5065, 0.9291, 0.8301], ["O", 0.6109, 0.4547, 0.6486], ["B", 0.9262, 0.1476, 0.4896], ["B", 0.7545, 0.5544, 0.5974], ["B", 0.7832, 0.9511, 0.7423], ["O", 0.817, 0.8699, 0.7686], ["B", 0.708, 0.5073, 0.6615], ["O", 0.3259, 0.4836, 0.6571], ["O", 0.1388, 0.1356, 0.9851], ["O", 0.3031, 0.8215, 0.5947], ["O", 0.9419, 0.4303, 0.693], ["O", 0.3432, 0.4521, 0.5686], ["B", 0.8311, 0.3953, 0.4665], ["O", 0.9065, 0.513, 0.7663], ["O", 0.629, 0.0388, 0.7953], ["O", 0.377, 0.295, 0.8407], ["O", 0.7685, 0.0638, 0.7489], ["B", 0.1239, 0.089, 0.4794], ["O", 0.5024, 0.6566, 0.4937], ["O", 0.3043, 0.8537, 0.6611], ["B", 0.795, 0.544, 0.929], ["B", 0.6361, 0.6774, 0.9522], ["O", 0.6034, 0.1202, 0.5794], ["O", 0.3542, 0.3498, 0.727], ["O", 0.7198, 0.0416, 0.946], ["O", 0.1191, 0.0001, 0.8236], ["O", 0.7788, 0.0326, 0.5916], ["O", 0.073, 0.6346, 0.9739], ["O", 0.9853, 0.8763, 0.4925], ["B", 0.344, 0.3731, 0.4706], ["O", 0.9006, 0.8453, 0.9735], ["B", 0.8103, 0.3357, 0.9566], ["O", 1.0, 0.1611, 0.598], ["B", 0.0035, 0.8042, 0.628], ["B", 0.3847, 0.9358, 0.9521], ["O", 0.6478, 0.5319, 0.7851], ["O", 0.8529, 0.9259, 0.914], ["O", 0.7064, 0.1697, 0.6348], ["O", 0.7037, 0.6301, 0.9269], ["O", 0.5402, 0.6713, 0.8192], ["O", 0.9878, 0.6526, 0.6959], ["O", 0.8928, 0.5965, 0.9476], ["B", 0.302, 0.4002, 0.537], ["O", 0.5034, 0.3777, 0.5992], ["O", 0.3185, 0.2359, 0.9167], ["O", 0.9281, 0.7376, 0.6083], ["O", 0.8522, 0.1993, 0.5147], ["O", 0.9819, 0.3277, 0.6362], ["O", 0.3065, 0.9342, 0.8293], ["B", 0.5377, 0.0353, 0.8179], ["B", 0.8851, 0.707, 0.5747], ["O", 0.4787, 0.1281, 0.831], ["O", 0.1729, 0.5949, 0.6781], ["O", 0.6194, 0.6446, 0.9888], ["B", 0.6676, 0.1659, 0.9488], ["O", 0.1712, 0.2741, 0.7416], ["Ti", 0.9325, 0.0223, 0.5959], ["O", 0.4255, 0.0686, 0.6044], ["O", 0.2037, 0.767, 0.5406], ["O", 0.5394, 0.4192, 0.8971], ["O", 0.436, 0.1621, 0.5445], ["O", 0.4302, 0.8451, 0.5037], ["O", 0.3397, 0.4384, 0.5026], ["B", 0.405, 0.8812, 0.8381], ["O", 0.8659, 0.3833, 0.4298], ["O", 0.885, 0.1196, 0.4548], ["Ti", 0.1778, 0.4126, 0.9142], ["O", 0.6672, 0.3359, 0.7682], ["B", 0.4887, 0.1176, 0.5761], ["O", 0.2297, 0.3606, 0.7995], ["O", 0.9728, 0.9495, 0.5531], ["B", 0.475, 0.687, 0.8514], ["B", 0.5935, 0.4401, 0.6109], ["O", 0.4651, 0.9327, 0.9239], ["B", 0.3068, 0.782, 0.6309], ["O", 0.0945, 0.6261, 0.5136], ["B", 0.1056, 0.9451, 0.9019], ["B", 0.7997, 0.1755, 0.6578], ["B", 0.9191, 0.3468, 0.6694], ["O", 0.0869, 0.7521, 0.6482], ["O", 0.735, 0.5102, 0.6979], ["B", 0.132, 0.0693, 0.7925], ["Ti", 0.2003, 0.151, 0.9348], ["O", 0.227, 0.4063, 0.8649], ["O", 0.3941, 0.7052, 0.5477], ["O", 0.7543, 0.4453, 0.9535], ["O", 0.7976, 0.6892, 0.7339], ["B", 0.8583, 0.485, 0.7983], ["O", 0.7606, 0.2425, 0.9426], ["O", 0.8709, 0.4689, 0.4919], ["B", 0.7779, 0.5289, 0.8587], ["O", 0.3207, 0.6686, 0.6369], ["O", 0.4201, 0.9117, 0.44], ["O", 0.1152, 0.061, 0.9048], ["O", 0.2541, 0.0381, 0.6375], ["Ti", 0.9757, 0.5885, 0.4847], ["B", 0.0798, 0.6646, 0.6742], ["O", 0.2237, 0.064, 0.4956], ["O", 0.2991, 0.264, 0.4713], ["B", 0.603, 0.4306, 0.7712], ["O", 0.2107, 0.9827, 0.6996], ["O", 0.8115, 0.6181, 0.5712], ["O", 0.0586, 0.5106, 0.9204], ["O", 0.869, 0.0804, 0.662], ["O", 0.9133, 0.7578, 0.5407], ["O", 0.1374, 0.0235, 0.7583], ["O", 0.6509, 0.5346, 0.8527], ["B", 0.7436, 0.9574, 0.9202], ["B", 0.5606, 0.8685, 0.923], ["B", 0.4434, 0.734, 0.5144], ["O", 0.5724, 0.1818, 0.9245], ["B", 0.6942, 0.1047, 0.6026], ["O", 0.2747, 0.477, 0.9452], ["B", 0.2482, 0.3148, 0.7159], ["O", 0.6117, 0.0985, 0.4348], ["B", 0.2708, 0.5857, 0.6577], ["B", 0.0164, 0.2191, 0.6309], ["O", 0.2462, 0.0906, 0.5737], ["B", 0.3893, 0.3866, 0.5966], ["O", 0.2332, 0.3074, 0.5409], ["B", 0.7182, 0.0995, 0.7812], ["O", 0.8268, 0.2743, 0.6757], ["O", 0.9969, 0.9189, 0.628], ["B", 0.9331, 0.8858, 0.9389], ["O", 0.3866, 0.8673, 0.9836], ["Ti", 0.4676, 0.2921, 0.9219], ["B", 0.9789, 0.0841, 0.6777], ["O", 0.9063, 0.3392, 0.9774], ["O", 0.1441, 0.1824, 0.8008], ["O", 0.3215, 0.3211, 0.6203], ["O", 0.2244, 0.7297, 0.474], ["B", 0.1781, 0.708, 0.5077], ["O", 0.6516, 0.7644, 0.465], ["O", 0.762, 0.1901, 0.8003], ["O", 0.1107, 0.2877, 0.9394], ["O", 0.1667, 0.8872, 0.8757], ["B", 0.4287, 0.221, 0.8156], ["B", 0.4617, 0.9182, 0.4765], ["O", 0.8948, 0.8881, 0.4327], ["B", 0.7505, 0.2206, 0.4973], ["O", 0.5626, 0.7707, 0.9454], ["B", 0.3084, 0.0636, 0.6048], ["B", 0.6008, 0.0847, 0.4734], ["O", 0.0095, 0.0192, 0.7076], ["O", 0.7415, 0.3163, 0.4744], ["O", 0.7619, 0.8862, 0.7107]]}, "structure_after_r2scan": {"lattice_angstrom": [[11.782, 0.0, 0.0], [0.0, 11.782, 0.0], [0.0, 0.0, 35.452]], "sites_fractional": [["Ga", 0.9661, 0.0324, 0.4189], ["In", 0.2381, 0.2193, 0.4176], ["Ga", 0.9768, 0.4768, 0.4053], ["In", 0.2701, 0.7884, 0.4218], ["Ga", 0.5097, 0.0036, 0.4049], ["In", 0.7467, 0.2349, 0.4143], ["Ga", 0.4935, 0.5038, 0.4141], ["In", 0.7515, 0.7421, 0.4185], ["As", 0.1178, 0.3598, 0.3741], ["As", 0.3806, 0.1256, 0.3709], ["As", 0.1089, 0.8818, 0.379], ["As", 0.3799, 0.6395, 0.3767], ["As", 0.6094, 0.3703, 0.3756], ["As", 0.8785, 0.1307, 0.367], ["As", 0.6224, 0.8651, 0.3717], ["As", 0.8777, 0.6262, 0.3708], ["Ga", 0.0025, 0.2515, 0.3298], ["In", 0.2424, 0.9911, 0.333], ["Ga", 0.0065, 0.7534, 0.334], ["In", 0.2507, 0.5028, 0.3351], ["Ga", 0.4999, 0.2529, 0.3319], ["In", 0.7468, 0.9949, 0.3303], ["Ga", 0.4974, 0.7484, 0.3319], ["In", 0.7428, 0.4939, 0.3327], ["As", 0.1151, 0.125, 0.2908], ["As", 0.385, 0.375, 0.2908], ["As", 0.1151, 0.625, 0.2908], ["As", 0.385, 0.875, 0.2908], ["As", 0.6151, 0.125, 0.2908], ["As", 0.885, 0.375, 0.2908], ["As", 0.6151, 0.625, 0.2908], ["As", 0.885, 0.875, 0.2908], ["Ga", 0.0, 0.0, 0.2492], ["In", 0.25, 0.25, 0.2492], ["Ga", 0.0, 0.5, 0.2492], ["In", 0.25, 0.75, 0.2492], ["Ga", 0.5, 0.0, 0.2492], ["In", 0.75, 0.25, 0.2492], ["Ga", 0.5, 0.5, 0.2492], ["In", 0.75, 0.75, 0.2492], ["As", 0.1151, 0.375, 0.2077], ["As", 0.385, 0.125, 0.2077], ["As", 0.1151, 0.875, 0.2077], ["As", 0.385, 0.625, 0.2077], ["As", 0.6151, 0.375, 0.2077], ["As", 0.885, 0.125, 0.2077], ["As", 0.6151, 0.875, 0.2077], ["As", 0.885, 0.625, 0.2077], ["Ga", 0.0, 0.25, 0.1662], ["In", 0.25, 0.0, 0.1662], ["Ga", 0.0, 0.75, 0.1662], ["In", 0.25, 0.5, 0.1662], ["Ga", 0.5, 0.25, 0.1662], ["In", 0.75, 0.0, 0.1662], ["Ga", 0.5, 0.75, 0.1662], ["In", 0.75, 0.5, 0.1662], ["As", 0.1151, 0.125, 0.1246], ["As", 0.385, 0.375, 0.1246], ["As", 0.1151, 0.625, 0.1246], ["As", 0.385, 0.875, 0.1246], ["As", 0.6151, 0.125, 0.1246], ["As", 0.885, 0.375, 0.1246], ["As", 0.6151, 0.625, 0.1246], ["As", 0.885, 0.875, 0.1246], ["Ga", 0.9975, 1.0, 0.083], ["In", 0.2483, 0.255, 0.0822], ["Ga", 0.0017, 0.4973, 0.083], ["In", 0.2521, 0.7474, 0.0832], ["Ga", 0.5003, 0.0009, 0.0844], ["In", 0.7618, 0.2405, 0.0831], ["Ga", 0.4951, 0.5026, 0.0841], ["In", 0.7479, 0.7529, 0.0842], ["As", 0.1189, 0.3832, 0.038], ["As", 0.3873, 0.1246, 0.0437], ["As", 0.1081, 0.8654, 0.0427], ["As", 0.3811, 0.625, 0.0381], ["As", 0.6163, 0.3746, 0.0485], ["As", 0.9079, 0.1325, 0.0389], ["As", 0.618, 0.8812, 0.0419], ["As", 0.8827, 0.6252, 0.0445], ["Ga", 0.0387, 0.2578, 0.988], ["In", 0.2412, 0.0002, 0.0082], ["Ga", 0.9873, 0.7471, 0.0012], ["In", 0.2223, 0.5334, 0.9949], ["Ga", 0.5189, 0.2437, 0.0076], ["In", 0.7505, 0.0205, 0.0058], ["Ga", 0.4977, 0.7606, 0.0027], ["In", 0.7339, 0.5104, 0.0084], ["Ti", 0.8943, 0.5764, 0.7238], ["O", 0.0456, 0.5452, 0.4454], ["O", 0.4921, 0.4336, 0.7643], ["O", 0.4937, 0.5942, 0.8766], ["B", 0.5807, 0.6753, 0.4659], ["B", 0.26, 0.3956, 0.6549], ["B", 0.5636, 0.5023, 0.8773], ["O", 0.6544, 0.1555, 0.4975], ["O", 0.621, 0.5295, 0.5976], ["B", 0.2964, 0.7732, 0.5599], ["O", 0.2277, 0.308, 0.6781], ["Ti", 0.2713, 0.1791, 0.5308], ["O", 0.3858, 0.4075, 0.4331], ["O", 0.0352, 0.1753, 0.6614], ["B", 0.4185, 0.3459, 0.7566], ["B", 0.7927, 0.7835, 0.7492], ["O", 0.4632, 0.3234, 0.9676], ["O", 0.4491, 0.7796, 0.8585], ["O", 0.0479, 0.8799, 0.9266], ["O", 0.4205, 0.2487, 0.7783], ["B", 0.2171, 0.9203, 0.8431], ["O", 0.827, 0.3341, 0.7953], ["B", 0.7533, 0.2796, 0.7724], ["O", 0.6008, 0.59, 0.4392], ["B", 0.9321, 0.8714, 0.531], ["O", 0.3001, 0.0105, 0.9508], ["O", 0.7684, 0.5873, 0.6392], ["B", 0.9974, 0.5773, 0.9464], ["B", 0.6298, 0.5712, 0.8145], ["B", 0.2556, 0.3519, 0.834], ["O", 0.8929, 0.7209, 0.4629], ["O", 0.1082, 0.0904, 0.4386], ["O", 0.6358, 0.1564, 0.9883], ["B", 0.2282, 0.9653, 0.6634], ["O", 0.0283, 0.1344, 0.4997], ["B", 0.9197, 0.8348, 0.4635], ["O", 0.8561, 0.5034, 0.8282], ["B", 0.0861, 0.014, 0.7192], ["O", 0.82, 0.4898, 0.8932], ["O", 0.5211, 0.0142, 0.4865], ["O", 0.6598, 0.8872, 0.9051], ["B", 0.186, 0.2458, 0.7785], ["O", 0.5247, 0.9463, 0.8311], ["O", 0.6075, 0.4897, 0.6635], ["B", 0.9189, 0.1528, 0.4888], ["B", 0.7206, 0.5872, 0.6041], ["B", 0.7344, 0.9199, 0.7362], ["O", 0.7747, 0.8829, 0.7713], ["B", 0.7104, 0.5417, 0.6699], ["O", 0.2743, 0.5011, 0.6692], ["O", 0.1416, 0.1335, 0.9831], ["O", 0.301, 0.828, 0.5939], ["O", 0.9579, 0.4745, 0.6872], ["O", 0.3821, 0.4486, 0.5644], ["B", 0.8264, 0.4021, 0.4663], ["O", 0.9277, 0.4832, 0.7653], ["O", 0.5892, 0.0753, 0.7854], ["O", 0.3633, 0.3075, 0.8399], ["O", 0.6838, 0.0208, 0.7299], ["B", 0.1177, 0.0951, 0.4782], ["O", 0.4949, 0.6615, 0.4917], ["O", 0.2765, 0.8599, 0.6597], ["B", 0.7897, 0.5362, 0.9288], ["B", 0.6318, 0.6686, 0.9506], ["O", 0.5809, 0.1674, 0.5826], ["O", 0.3478, 0.3576, 0.7274], ["O", 0.7218, 0.0356, 0.9456], ["O", 0.137, 0.9641, 0.8203], ["O", 0.7537, 0.0737, 0.5933], ["O", 0.0667, 0.6334, 0.9734], ["O", 0.968, 0.8866, 0.4938], ["B", 0.347, 0.374, 0.4677], ["O", 0.903, 0.8473, 0.9723], ["B", 0.8108, 0.3307, 0.956], ["O", 0.9817, 0.1841, 0.597], ["B", 0.9616, 0.8336, 0.6289], ["B", 0.3866, 0.9324, 0.9521], ["O", 0.6615, 0.518, 0.7833], ["O", 0.8564, 0.9243, 0.9125], ["O", 0.696, 0.226, 0.6336], ["O", 0.6955, 0.6177, 0.9246], ["O", 0.5638, 0.6636, 0.8182], ["O", 0.9706, 0.6982, 0.7026], ["O", 0.8831, 0.5944, 0.9483], ["B", 0.3235, 0.4056, 0.5346], ["O", 0.4651, 0.4255, 0.6247], ["O", 0.3239, 0.2227, 0.9139], ["O", 0.8832, 0.7744, 0.6085], ["O", 0.8449, 0.2034, 0.5138], ["O", 0.9978, 0.3538, 0.6344], ["O", 0.3273, 0.9173, 0.8312], ["B", 0.526, 0.0536, 0.8158], ["B", 0.8484, 0.7292, 0.5758], ["O", 0.4612, 0.137, 0.8325], ["O", 0.1533, 0.6482, 0.6836], ["O", 0.6219, 0.6413, 0.9879], ["B", 0.6699, 0.1604, 0.9482], ["O", 0.1812, 0.2472, 0.7401], ["Ti", 0.9055, 0.0491, 0.5944], ["O", 0.4066, 0.0985, 0.606], ["O", 0.1998, 0.7819, 0.5391], ["O", 0.5458, 0.4051, 0.894], ["O", 0.4204, 0.1729, 0.5432], ["O", 0.4259, 0.85, 0.5022], ["O", 0.3609, 0.4385, 0.4993], ["B", 0.4334, 0.8825, 0.8404], ["O", 0.863, 0.3871, 0.4297], ["O", 0.8786, 0.1277, 0.4535], ["Ti", 0.1654, 0.4147, 0.9129], ["O", 0.6634, 0.3337, 0.7547], ["B", 0.4696, 0.1454, 0.5774], ["O", 0.2054, 0.3426, 0.7992], ["O", 0.9352, 0.9638, 0.553], ["B", 0.503, 0.6821, 0.8511], ["B", 0.5651, 0.4814, 0.6278], ["O", 0.4696, 0.931, 0.9247], ["B", 0.2904, 0.7886, 0.6299], ["O", 0.0858, 0.6413, 0.5137], ["B", 0.1148, 0.9385, 0.9013], ["B", 0.7893, 0.2266, 0.6568], ["B", 0.931, 0.3882, 0.665], ["O", 0.0477, 0.7775, 0.6465], ["O", 0.7504, 0.5502, 0.7051], ["B", 0.1376, 0.039, 0.7906], ["Ti", 0.2034, 0.1466, 0.9328], ["O", 0.2041, 0.4056, 0.8631], ["O", 0.3863, 0.7104, 0.546], ["O", 0.7502, 0.4379, 0.9537], ["O", 0.83, 0.6839, 0.7595], ["B", 0.8701, 0.4434, 0.7945], ["O", 0.764, 0.2357, 0.9423], ["O", 0.8655, 0.4775, 0.4912], ["B", 0.7878, 0.4988, 0.8578], ["O", 0.297, 0.6735, 0.6359], ["O", 0.4161, 0.9155, 0.4384], ["O", 0.1205, 0.0551, 0.9023], ["O", 0.2353, 0.0463, 0.6366], ["Ti", 0.9712, 0.5964, 0.4843], ["B", 0.0555, 0.7074, 0.6775], ["O", 0.2174, 0.0734, 0.4946], ["O", 0.2932, 0.2699, 0.4698], ["B", 0.6068, 0.4281, 0.7658], ["O", 0.174, 0.9868, 0.6967], ["O", 0.7698, 0.6442, 0.5744], ["O", 0.0468, 0.51, 0.9204], ["O", 0.8421, 0.1248, 0.6653], ["O", 0.8891, 0.7674, 0.5411], ["O", 0.0998, 0.0043, 0.7572], ["O", 0.6629, 0.5157, 0.8504], ["B", 0.7461, 0.9511, 0.9199], ["B", 0.561, 0.861, 0.9229], ["B", 0.4373, 0.7389, 0.513], ["O", 0.5767, 0.1754, 0.923], ["B", 0.6755, 0.153, 0.6041], ["O", 0.268, 0.4748, 0.943], ["B", 0.2503, 0.305, 0.7155], ["O", 0.6114, 0.1013, 0.4338], ["B", 0.2411, 0.6099, 0.6625], ["B", 0.0097, 0.2396, 0.6296], ["O", 0.2288, 0.1089, 0.5739], ["B", 0.3739, 0.4185, 0.6013], ["O", 0.2379, 0.3283, 0.5389], ["B", 0.6775, 0.0881, 0.7614], ["O", 0.8297, 0.3271, 0.6704], ["O", 0.9564, 0.9493, 0.6298], ["B", 0.9364, 0.8847, 0.9373], ["O", 0.3871, 0.864, 0.9834], ["Ti", 0.4707, 0.2834, 0.9199], ["B", 0.9534, 0.112, 0.6781], ["O", 0.9097, 0.3378, 0.9751], ["O", 0.1721, 0.148, 0.7989], ["O", 0.2768, 0.3751, 0.6171], ["O", 0.2154, 0.7383, 0.4728], ["B", 0.1707, 0.7214, 0.5071], ["O", 0.6471, 0.7688, 0.4641], ["O", 0.7611, 0.1656, 0.7688], ["O", 0.1121, 0.2837, 0.9371], ["O", 0.1848, 0.8793, 0.8779], ["B", 0.4166, 0.2316, 0.8161], ["B", 0.4555, 0.9242, 0.4754], ["O", 0.8906, 0.8943, 0.4318], ["B", 0.743, 0.228, 0.497], ["O", 0.5563, 0.7599, 0.9434], ["B", 0.2905, 0.0822, 0.6053], ["B", 0.5953, 0.091, 0.4724], ["O", 0.9783, 0.0415, 0.7072], ["O", 0.736, 0.3241, 0.4742], ["O", 0.753, 0.8264, 0.7137]]}, "definitions": "The barrier for holes is the channel's valence edge less the insulator's, and that for electrons is the insulator's conduction edge less the channel's. By our own rule, the glass's valence edge passes over one filled level for every 20 anions, which in oxides usually puts it 0.2 to 0.7 eV under the highest, and with nitrogen can put it further. Its conduction edge passes over up to as many empty levels that are spread over fewer than ten atoms.", "run_times": ["r²SCAN and HSE06 on the channel's crystal in our DFT code (8 atoms): 279 s on 16 vCPUs (AMD EPYC).", "melt, quench and vibrations of the glass with PET-MAD, 6 runs (130 atoms): 2,050 to 2,421 s each on 4 vCPUs (Intel Xeon).", "r²SCAN relaxation of the glass in our DFT code, 6 runs (130 atoms): 234 to 874 s each on 16 vCPUs (AMD EPYC).", "levels of the glass in our DFT code, once with HSE06 and twice with dielectric-dependent PBE0, 6 runs (130 atoms): 256 to 439 s each on 16 vCPUs (AMD EPYC).", "melt and quench of the insulator on the channel with PET-MAD, 10 runs (276 atoms): 1,134 to 2,236 s each on 16 vCPUs (AMD EPYC).", "r²SCAN relaxation of the stack in our DFT code, 10 runs (276 atoms): 348 to 703 s each on 16 vCPUs (AMD EPYC, Intel Xeon)."]}